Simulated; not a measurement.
{"formula": "Sr2Au3Sn5", "space_group": "Ibam", "property": "Mössbauer parameters", "of": {"nucleus": "197Au"}, "method": {"name": "r²SCAN", "program": "dft", "known_error": "Those of linear gold(I) were 11 to 38% too small, and those of square-planar gold(III) up to 1.9 mm/s off, most of all where the measured one is near zero."}, "notes": ["Spin–orbit coupling is left out, which can move the gradients at and beside Au and Sn. In our tests it moved some heavy elements' by next to nothing, and Bi's in Bi₂Se₃ by over half.", "The line was fitted to shifts from −1.47 to +2.45 mm/s, so one outside that range may be further off.", "The remaining notes are on the crystal's structure and ground state.", "r²SCAN puts grey tin, the reference for Sn, about 0.1 eV per atom too far below white tin, the metal (against the real difference in Mehl et al., arXiv:2010.07168). So a metal's formation energy can be about 0.1 eV too high for each Sn atom, as our fit to measured intermetallics also finds, with a wide scatter. That changes its energy above the hull only where elemental Sn is a competing phase."], "caution": "Some of these results are doubtful; see the notes after them.", "values": {"sites": {"Au1": {"isomer_shift_mm_per_s": null, "quadrupole_splitting_mm_per_s": -1.45, "Vzz_1e21_V_per_m2": -13.6, "asymmetry": 0.24, "Vzz_axis": "along a"}, "Au2": {"isomer_shift_mm_per_s": null, "quadrupole_splitting_mm_per_s": -0.91, "Vzz_1e21_V_per_m2": -8.54, "asymmetry": 0.07, "Vzz_axis": "along a (towards a neighbouring Sn)"}}}, "structure": {"cell": {"a": 11.642, "b": 13.372, "c": 6.754}, "sites": [["Sr", "8j", 0.2478, 0.1264, 0], ["Au", "4a", 0, 0, 0.25], ["Au", "8j", 0.1336, 0.3726, 0], ["Sn", "4b", 0.5, 0, 0.25], ["Sn", "8g", 0, 0.2522, 0.25], ["Sn", "8j", 0.1382, 0.8866, 0]], "relaxed_in": "r²SCAN", "starting_structure": "a calculated one from the Alexandria database"}, "ground_state": {"method": "r²SCAN", "program": "dft", "energy_above_hull_meV_per_atom": 19, "magnetic_order": "none"}, "notes_on_the_results": {"notes": ["The parameters are for atoms at rest. Velocities are for the γ ray of 77.3 keV. The splitting has the sign of eQVzz, for the ground level's tabulated quadrupole moment Q of +547 mb (Stone, IAEA, INDC(NDS)-0833, 2021). A site's number counts its element's sites in the structure's order.", "At Au1 the isomer shift comes out as +2.63 mm/s.", "At Au1, a coarser mesh of k-points changes the quadrupole splitting by 0.07 mm/s.", "At Au2 the isomer shift comes out as +2.95 mm/s.", "By Löwdin's projections in the DFT code, Au1's d orbitals hold 9.67 electrons, and dxy + dx²−y² − (dxz + dyz)/2 − dz² is +0.03, with z along the axis of Vzz; Au2's d orbitals hold 9.63 electrons, and dxy + dx²−y² − (dxz + dyz)/2 − dz² is +0.01, with z along the axis of Vzz. These counts move charge from anions to cations, so they compare only between sites with like neighbours, and to about 0.03 electron. A positive imbalance makes Vzz more positive, but uneven p orbitals, which aren't counted, often outweigh it.", "The isomer shift is against a source in Pt, from the density at the nucleus by a straight line that is fitted to the measured shifts of 12 sites. It misses those by nearly a fifth of their range, so the shift isn't given as a value."]}, "run_times": {"this_property": ["r²SCAN single point with electric field gradients (20 atoms, 360 k-points): 1.9 min on 4 vCPUs (Intel Xeon).", "r²SCAN single point with electric field gradients on a coarser k-mesh as a check (20 atoms, 192 k-points): 2.0 min on 4 vCPUs (Intel Xeon).", "r²SCAN single point (20 atoms, 192 k-points): 84 s on 16 vCPUs (Intel Xeon).", "Together these used 38 vCPU-minutes."]}}